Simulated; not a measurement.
{"formula": "K3ScNp2Te6", "space_group": "C2/m", "property": "orbital make-up of the electronic states", "method": {"name": "r²SCAN+rVV10, with Löwdin's projections of the states", "program": "our DFT code", "known_error": "In our tests on 61 crystals, our DFT code and VASP agreed within 0.05 eV on a centre and 1 point on a share nine times in ten, but another choice of orbitals often changes a share by 10 to 60% of itself, and typically moves a centre by 0.1 eV, or by 0.3 for an early metal's d and 0.7 for a metal's p."}, "notes": ["Our DFT code projects the states on free atoms' orbitals, made orthogonal by Löwdin's method, and our own script averages over energy, so counts and shares are approximate.", "A shell's centre is the mean energy of the middle 80% of its filled states, over all its element's atoms, and its marks are the means around their 10% and 90% points. Its count includes its share of the bonds, so a formally empty shell has one too.", "Energies are from the valence-band top, and states are counted down to −12 eV, or −17 for K 3p, Sc 3d, Np 6d, Te 5s and Te 5p. A shell may have gaps between its marks, so its centre is a mean and needn't be a level. Weight in a distant band can pull a mark far out, and the centre too.", "In reality the 5f states of Np are much changed by spin–orbit coupling and by correlation, which are left out, so their figures are only a rough guide.", "The shares of the highest filled and the lowest empty state are means over any states that are degenerate with them. Those within 0.3 eV can differ, since a flatter band nearby can outweigh that state.", "The rest of the states lies in shells that aren't named, such as most elements' outer s, or in no orbital, as between the atoms. Most metals' empty p shells aren't projected on, so their neighbours' counts and shares take in part of that weight.", "The d shells of Sc and Np are wide enough to take in part of the neighbours' states, so their weight in the filled states can be too high.", "These states are calculated without spin–orbit coupling, which would split Te 5p.", "The remaining notes are on the crystal's structure and ground state.", "A partly filled 5f shell has several states in r²SCAN, and a calculation can end in one that is up to 0.1 eV per atom above the lowest, with another gap and another ranking of the magnetic orders.", "The ground state's moments on neptunium are the spins alone, without the orbital moments that spin–orbit coupling brings. The real moments on neptunium, and their order, may be quite different, or they may vanish.", "With moments on an open 5f shell, the gap in r²SCAN+rVV10 was typically one to two thirds of HSE06's in our tests, both without spin–orbit coupling, which may narrow them.", "With spin–orbit coupling a gap in r²SCAN+rVV10 is usually too narrow, so it needn't be nearer the real one than the gap without.", "r²SCAN+rVV10 can choose the wrong magnetic order, or give one to a crystal that really has none."], "caution": "The crystal's structure or ground state is in some doubt; see the notes after the results.", "values": {"filled_shells": {"K 3p": {"electrons_per_atom": 6.0, "centre_eV": -14.27, "lower_mark_eV": -14.3, "upper_mark_eV": -14.2}, "Sc 3d": {"electrons_per_atom": 1.6, "centre_eV": -2.25, "lower_mark_eV": null, "upper_mark_eV": -1.4}, "Np 6d": {"electrons_per_atom": 2.0, "centre_eV": null, "lower_mark_eV": null, "upper_mark_eV": -1.6}, "Np 5f": {"electrons_per_atom": 4.2, "centre_eV": -0.55, "lower_mark_eV": -1.5, "upper_mark_eV": -0.2}, "Te 5s": {"electrons_per_atom": 1.7, "centre_eV": -10.57, "lower_mark_eV": -10.9, "upper_mark_eV": -10.1}, "Te 5p": {"electrons_per_atom": 4.8, "centre_eV": -2.17, "lower_mark_eV": -3.3, "upper_mark_eV": -1.2}}, "shares_within_0.3_eV_of_the_valence_band_top_percent": {"Np 5f": 72, "Te 5p": 22, "Np 6d": 2, "Sc 3d": 2, "the rest": 1}, "shares_within_0.3_eV_of_the_conduction_band_bottom_percent": {"Sc 3d": 43, "Np 6d": 29, "Np 5f": 12, "Te 5p": 6, "the rest": 10}, "shares_of_the_highest_filled_state_percent": {"Np 5f": 54, "Te 5p": 41, "Sc 3d": 2, "Np 6d": 2, "the rest": 1}, "shares_of_the_lowest_empty_state_percent": {"Np 6d": 40, "Sc 3d": 40, "Te 5p": 5, "Te 5s": 1, "Np 5f": 1, "the rest": 13}}, "structure": {"cell": {"a": 7.764, "b": 13.479, "c": 8.494, "beta": 107.91}, "sites": [["K", "2a", 0, 0, 0], ["K", "4g", 0, 0.3278, 0], ["Sc", "2d", 0, 0.5, 0.5], ["Np", "4h", 0, 0.1655, 0.5], ["Te", "4i", 0.2548, 0, 0.7126], ["Te", "8j", 0.2279, 0.3418, 0.7102]], "relaxed_in": "r²SCAN+rVV10", "starting_structure": "a calculated one from the Alexandria database"}, "ground_state": {"method": "r²SCAN+rVV10", "program": "our DFT code", "energy_above_hull_meV_per_atom": 0, "magnetic_order": "antiferromagnetic"}, "notes_on_the_results": {"notes": ["Part of Np 6d lies far down, among the s bands, which pull its lower mark down to −10.6 eV, and can pull its centre too, which comes out at −3.29 eV, so neither is given as a value.", "Part of Sc 3d lies far down, among the s bands, which pull its lower mark down to −6.1 eV, so that isn't given as a value.", "The highest energy at which K 3p holds most of the states is −14.21 eV, and the next band begins 2.85 eV above that.", "The remaining notes are on the crystal's structure and ground state.", "In its magnetic order, a distortion strains the crystal by up to 0.3%, which is averaged out in the structure that is given.", "The ground state's band edges weren't searched for again with spin–orbit coupling, so its gap with that may be too wide."]}, "run_times": {"this_property": ["Our DFT code, r²SCAN+rVV10 single point with density of states (24 atoms, 36 k-points, 280-point k-mesh for the density of states, spin-polarised): 8.8 min on 16 vCPUs (Intel Xeon)."]}}